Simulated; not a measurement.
{"formula": "LaAg6Ga2", "space_group": "P4/mmm", "property": "plasma frequency and Fermi velocity", "method": {"name": "r²SCAN", "program": "The DFT code and BoltzTraP2 26.3.1", "known_error": "In our tests on 28 metals, its plasma frequencies missed the measured ones by 13% in the median and were mostly too high, most of all in the magnets Fe and FeSn, at 1.7 and 2.6 times the measured."}, "notes": ["BoltzTraP2 interpolated the bands from 288 irreducible k-points. The sums over the Fermi surface are at 300 K, without spin–orbit coupling. The plasma frequency is Drude's, unscreened. All electrons are taken to have one mean free path λ, which isn't calculated. Correlations that make electrons heavier are left out."], "structure": {"cell": {"a": 4.423, "c": 8.941}, "sites": [["La", "1a", 0, 0, 0], ["Ag", "1b", 0, 0, 0.5], ["Ag", "1d", 0.5, 0.5, 0.5], ["Ag", "4i", 0, 0.5, 0.2968], ["Ga", "2h", 0.5, 0.5, 0.1377]], "relaxed_in": "r²SCAN", "starting_structure": "a calculated one from the Alexandria database"}, "values": {"plasma_frequency_eV": 4.71, "rms_fermi_velocity_1e5_m_per_s": 6.54, "resistivity_times_mean_free_path_1e-16_ohm_m2": 15.9, "lowest_plasma_frequency_eV": 4.69, "highest_plasma_frequency_eV": 4.75, "resistivity_times_mean_free_path_along_best_axis_1e-16_ohm_m2": 15.8, "resistivity_times_mean_free_path_along_worst_axis_1e-16_ohm_m2": 16.0}, "ground_state": {"method": "r²SCAN", "program": "dft", "energy_above_hull_meV_per_atom": 37, "magnetic_order": "none"}, "notes_on_the_results": {"notes": ["The plasma frequency is 4.69 eV in the ab plane and 4.75 along c, with a root mean square of 4.71. On their own k-mesh, these sums have 0.39 states per eV and atom at the Fermi level.", "The resistivity times λ is 15.8 × 10⁻¹⁶ Ω m² in the ab plane and 16.0 along c, with a harmonic mean of 15.9."]}, "run_times": {"this_property": ["r²SCAN single point with band energies (9 atoms, 294 k-points, bands at 56 k-points): 18 s on 4 vCPUs (AMD EPYC).", "r²SCAN single point with band energies, 4 runs (9 atoms, 294 k-points): from 9 s (bands at 126 k-points) to 17 s (bands at 320 k-points) on 16 vCPUs (AMD EPYC), summing to 55 s.", "BoltzTraP2, band interpolation and Boltzmann transport, 3 runs (9 atoms, 8 bands): from 8 s (56 irreducible k-points) to 13 s (288 irreducible k-points) on 4 vCPUs (AMD EPYC), summing to 32 s.", "Together these used 18 vCPU-minutes."]}}